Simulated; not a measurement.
{"material": "amorphous Ti₇₄Nb₂₁Ge₅ oxide", "family": "optical oxide films and glasses", "design": {"base": "Ti", "second": "Nb", "second_percent": 21, "third": "Ge", "third_percent": 5, "fourth": null, "fourth_percent": 0}, "nominal_atomic_percent": {"Ge": 1.61, "Nb": 6.76, "O": 67.79, "Ti": 23.83}, "method": "One cell of this glass, which learned potentials quenched from the melt and DFT then relaxed. One cell's values scatter about the glass's. Springs kept the hot anions from pairing. So fast a quench leaves more disorder than a real glass has, and the composition may really crystallise or unmix. VASP then calculated the cells in r²SCAN+rVV10 at one k-point, without spin. A cell counts as relaxed if no force is over 0.15 eV/Å. A learned potential proposes how the ions follow a strain or a field, and directions in which it slides are pinned. That can leave one cell's modulus a fifth too high. The moduli are Voigt's averages, an upper bound. Neighbours are counted within 1.32 times the cation's usual distance to its three nearest anions, and their means are over the cations. The mean bond length averages each kind of bond's median. The formation energy is from the elements' crystals and molecules, whose runs had their own cutoff and k-meshes, with no correction. The electrons' responses are plain r²SCAN's. The spectrum is of independent electrons on a finer mesh, with the empty bands raised by HSE06's shift. Tauc's line is fitted where α is 30,000 to 200,000 per cm, and no gap is given where it ends well below the cells' lowest transitions. The index is at 633 nm, from ε∞ in a finite field, with that spectrum's dispersion.", "check_against_measurements": {"summary": "Against measurements on dense films and bulk glasses of oxides and oxynitrides, this method's mean error, and its root-mean-square error in a change, were: density 1% low and 5% (45 cases); Young's modulus 18% low and 21% (29 cases); index 1% high and 3% (34 cases); dielectric constant κ 3% low and 37% (76 cases); Tauc gap 13% low and 23% (31 cases, and 1 with no value). Over amorphous materials of all sorts, they were 1% high and 2% for 50 bond lengths, and 1% high and 13% for 53 coordination numbers. No formation energy or thermal conductivity was compared.", "properties": {"density": {"bar": "met", "least_change_taken_as_resolved": "12%"}, "Young's modulus": {"bar": "missed, with an error in a change of 21% (23% among films), against a bar of 11% and 64% for predicting no change", "least_change_taken_as_resolved": "26%"}, "refractive index": {"bar": "missed, with an error in a change of 4.1% among films, against a bar of 3.5% and 19% for predicting no change", "least_change_taken_as_resolved": "7%"}, "dielectric constant κ": {"bar": "missed, with an error in a change of 37% (45% among films), against a bar of 15% and 90% for predicting no change", "least_change_taken_as_resolved": "57%"}, "Tauc gap": {"bar": "missed, with an error in a change of 23%, against a bar of 9% and 39% for predicting no change", "least_change_taken_as_resolved": "26%"}, "mean bond length": {"bar": "missed, with an error in a change of 2.7% among films, against a bar of 2% and 22% for predicting no change", "least_change_taken_as_resolved": "4%"}, "mean coordination number": {"bar": "missed, with an error in a change of 13% (15% among films), against a bar of 10% and 69% for predicting no change", "least_change_taken_as_resolved": "17%"}}}, "atoms_in_the_cell": {"Ge": 1, "Nb": 8, "O": 70, "Ti": 24}, "density_g_per_cm3": 4.045, "youngs_modulus_gpa": 115.113, "mean_coordination": 5.545, "mean_bond_length_angstrom": 1.933, "formation_energy_ev_per_atom": -3.121, "static_dielectric_constant": 25.531, "refractive_index": 2.332, "tauc_gap_ev": 4.106, "bulk_modulus_gpa": 95.98, "shear_modulus_gpa": 44.27, "electronic_dielectric_constant": 5.12, "hse06_gap_between_levels_at_gamma_ev": 4.106, "failures": [], "structure_from_the_learned_potential": {"cubic_cell_side_angstrom": 10.826, "positions_angstrom": {"Ge": [[0.105, 2.453, 2.214]], "Nb": [[2.042, 3.085, 6.286], [8.594, 3.453, 10.478], [7.033, 7.828, 3.921], [5.009, 7.512, 8.178], [5.159, 2.259, 4.501], [7.878, 8.91, 8.204], [1.803, 9.12, 9.145], [7.57, 0.172, 3.155]], "O": [[4.037, 3.402, 5.507], [2.48, 2.025, 0.309], [2.904, 8.469, 2.868], [1.285, 10.25, 4.236], [10.615, 5.708, 3.29], [2.533, 4.637, 7.123], [0.037, 3.262, 6.29], [6.109, 4.039, 4.278], [4.23, 0.854, 9.278], [1.785, 8.853, 0.435], [6.033, 1.2, 5.79], [2.366, 5.843, 2.051], [10.698, 10.362, 0.916], [1.407, 2.317, 8.061], [7.011, 4.368, 10.011], [9.52, 3.346, 8.974], [10.164, 8.615, 5.426], [5.793, 10.52, 2.98], [7.748, 1.644, 10.543], [7.029, 2.025, 3.293], [5.89, 4.675, 7.12], [3.703, 8.639, 8.807], [0.038, 8.527, 9.574], [6.618, 7.914, 9.559], [8.321, 10.286, 6.896], [9.811, 2.093, 0.903], [9.832, 3.103, 3.434], [5.868, 10.052, 0.271], [1.624, 7.381, 4.905], [3.815, 5.777, 4.293], [5.057, 8.249, 3.937], [1.371, 6.653, 8.143], [4.424, 7.904, 0.893], [7.682, 9.483, 4.519], [6.499, 8.227, 7.125], [6.681, 10.644, 8.618], [10.555, 6.071, 5.87], [3.308, 10.572, 1.767], [6.602, 8.138, 2.057], [6.582, 6.414, 5.045], [0.033, 0.452, 6.489], [1.307, 4.254, 9.794], [1.263, 9.088, 7.26], [3.798, 3.535, 9.125], [1.229, 3.755, 1.876], [1.541, 3.862, 4.518], [1.845, 0.043, 9.27], [10.033, 0.791, 9.18], [0.223, 6.722, 0.906], [8.59, 4.459, 5.055], [3.369, 9.362, 5.721], [4.597, 5.902, 9.007], [9.861, 4.689, 0.54], [4.324, 6.923, 6.477], [7.939, 4.843, 2.164], [8.792, 7.577, 0.825], [6.202, 2.312, 8.5], [2.462, 6.281, 10.494], [5.148, 1.724, 0.805], [9.273, 0.525, 4.078], [8.162, 10.415, 1.545], [1.242, 1.172, 2.491], [2.656, 1.261, 6.1], [8.742, 7.203, 3.4], [8.542, 9.554, 10.09], [9.274, 7.765, 7.793], [3.954, 1.249, 3.663], [0.218, 8.563, 2.619], [8.603, 1.98, 6.973], [3.921, 3.418, 2.59]], "Ti": [[2.763, 7.442, 1.157], [5.59, 4.054, 8.772], [3.636, 1.662, 1.714], [0.183, 7.416, 7.046], [1.478, 10.132, 2.359], [2.753, 1.885, 9.41], [7.139, 8.761, 0.359], [5.228, 5.254, 5.494], [10.48, 8.487, 0.505], [4.654, 9.196, 2.269], [1.891, 10.451, 5.887], [9.328, 0.421, 10.791], [9.33, 6.091, 1.846], [7.896, 3.736, 3.577], [10.391, 4.476, 4.922], [1.075, 5.105, 0.577], [2.538, 5.238, 8.92], [9.588, 10.349, 5.525], [7.069, 1.124, 7.314], [2.781, 4.577, 3.279], [10.295, 1.913, 7.731], [5.837, 0.835, 10.102], [10.819, 7.464, 4.065], [3.432, 7.791, 4.859]]}}, "structure_relaxed_by_dft": {"cubic_cell_side_angstrom": 10.819, "positions_angstrom": {"Ge": [[0.091, 2.454, 2.216]], "Nb": [[2.045, 3.091, 6.279], [8.584, 3.467, 10.469], [7.02, 7.837, 3.942], [5.023, 7.51, 8.172], [5.138, 2.245, 4.488], [7.896, 8.903, 8.207], [1.818, 9.113, 9.143], [7.582, 0.173, 3.145]], "O": [[4.009, 3.414, 5.472], [2.465, 2.024, 0.311], [2.891, 8.449, 2.886], [1.329, 10.233, 4.223], [10.62, 5.719, 3.285], [2.554, 4.631, 7.12], [0.035, 3.274, 6.299], [6.076, 4.035, 4.264], [4.244, 0.847, 9.255], [1.771, 8.859, 0.464], [6.015, 1.204, 5.795], [2.369, 5.822, 2.04], [10.696, 10.363, 0.9], [1.412, 2.31, 8.054], [6.998, 4.376, 10.008], [9.513, 3.34, 8.963], [10.165, 8.641, 5.411], [5.805, 10.499, 2.982], [7.746, 1.644, 10.526], [7.01, 2.017, 3.299], [5.856, 4.654, 7.109], [3.711, 8.642, 8.791], [0.066, 8.471, 9.566], [6.611, 7.904, 9.56], [8.325, 10.271, 6.906], [9.799, 2.091, 0.89], [9.81, 3.109, 3.434], [5.868, 10.034, 0.285], [1.594, 7.402, 4.979], [3.79, 5.782, 4.279], [5.055, 8.247, 3.936], [1.404, 6.657, 8.11], [4.404, 7.915, 0.894], [7.673, 9.497, 4.532], [6.514, 8.203, 7.117], [6.702, 10.629, 8.641], [10.519, 6.072, 5.851], [3.305, 10.556, 1.755], [6.593, 8.12, 2.062], [6.575, 6.4, 5.031], [0.048, 0.466, 6.469], [1.309, 4.264, 9.782], [1.27, 9.105, 7.268], [3.8, 3.526, 9.133], [1.223, 3.752, 1.874], [1.52, 3.869, 4.514], [1.849, 0.043, 9.298], [10.003, 0.775, 9.15], [0.215, 6.722, 0.902], [8.559, 4.441, 5.06], [3.388, 9.354, 5.742], [4.602, 5.896, 9.0], [9.858, 4.683, 0.538], [4.322, 6.908, 6.466], [7.93, 4.831, 2.147], [8.779, 7.561, 0.838], [6.201, 2.3, 8.497], [2.447, 6.304, 10.48], [5.168, 1.72, 0.826], [9.29, 0.523, 4.041], [8.168, 10.403, 1.53], [1.23, 1.172, 2.493], [2.673, 1.271, 6.083], [8.738, 7.212, 3.412], [8.582, 9.504, 10.091], [9.299, 7.782, 7.771], [3.938, 1.223, 3.651], [0.213, 8.561, 2.613], [8.6, 1.956, 6.94], [3.917, 3.399, 2.587]], "Ti": [[2.744, 7.437, 1.175], [5.585, 4.047, 8.774], [3.635, 1.664, 1.708], [0.217, 7.412, 7.002], [1.468, 10.127, 2.335], [2.76, 1.872, 9.405], [7.136, 8.738, 0.374], [5.2, 5.261, 5.493], [10.449, 8.489, 0.483], [4.653, 9.192, 2.27], [1.905, 10.451, 5.879], [9.318, 0.425, 10.781], [9.321, 6.08, 1.866], [7.849, 3.739, 3.578], [10.361, 4.462, 4.922], [1.063, 5.105, 0.574], [2.549, 5.252, 8.916], [9.584, 10.363, 5.525], [7.064, 1.121, 7.316], [2.775, 4.562, 3.282], [10.295, 1.919, 7.732], [5.842, 0.831, 10.103], [10.8, 7.472, 4.055], [3.41, 7.796, 4.863]]}}, "run_times": ["melt and quench on the learned potential PET-MAD-S 1.6 (with VASP's single points, to correct its pressure), 6 runs (99 to 103 atoms): 8,318 to 8,759 s each on 4 vCPUs (AMD EPYC).", "r²SCAN+rVV10 relaxation in VASP, 6 runs (99 to 103 atoms): 784 to 20,017 s each on 16 vCPUs (AMD EPYC, Intel Xeon).", "r²SCAN response to a field in VASP, 4 runs (99 to 103 atoms): 2,092 to 3,608 s each on 16 vCPUs (AMD EPYC, Intel Xeon).", "r²SCAN+rVV10 force constants in VASP, 4 runs (99 to 103 atoms): 1,307 to 2,406 s each on 16 vCPUs (AMD EPYC, Intel Xeon).", "r²SCAN+rVV10 elastic constants in VASP, 5 runs (99 to 103 atoms): 1,343 to 5,950 s each on 16 vCPUs (AMD EPYC, Intel Xeon).", "HSE06 levels in VASP, 4 runs (99 to 103 atoms): 274 to 355 s each on 16 vCPUs (AMD EPYC, Intel Xeon).", "r²SCAN optical spectrum in VASP, 4 runs (99 to 103 atoms): 735 to 1,217 s each on 16 vCPUs (AMD EPYC, Intel Xeon).", "r²SCAN+rVV10 elastic constants in VASP, with no result: 7,487 s on 16 vCPUs (AMD EPYC)."]}